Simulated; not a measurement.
{"formula": "SrSbS2F", "space_group": "P-1", "property": "point defect", "of": {"defect": "F vacancy", "site": ["F", "2i", 0.0001, 0.2489, 0.9993]}, "method": {"name": "HSE06 supercell at one k-point, with the atoms held where r²SCAN+rVV10 left them after a search in PBEsol, and corrected for its size", "program": "VASP 6.6.1, with our DFT code for the band gap and the permittivities, and pydefect 0.10.1 for the correction", "known_error": "Seven anion vacancies' levels were 0.5 eV from measured ones on average."}, "notes": ["The remaining notes are on the crystal's structure and ground state.", "The gap in r²SCAN+rVV10 is typically 20 to 30% too narrow, by our tests."], "caution": "Some of these results are doubtful; see the notes after them.", "structure": {"cell": {"a": 5.785, "b": 5.857, "c": 13.34, "alpha": 85.58, "beta": 86.12, "gamma": 89.84}, "sites": [["Sr", "2i", 0.2318, 0.4792, 0.106], ["Sr", "2i", 0.2682, 0.0162, 0.8939], ["Sb", "2i", 0.2295, 0.9635, 0.3688], ["Sb", "2i", 0.2735, 0.5975, 0.6318], ["S", "2i", 0.1599, 0.3813, 0.3772], ["S", "2i", 0.2186, 0.9615, 0.1909], ["S", "2i", 0.2809, 0.5278, 0.8093], ["S", "2i", 0.335, 0.0203, 0.6291], ["F", "2i", 0.0001, 0.2489, 0.9993], ["F", "2i", 0.5, 0.2516, 0.9992]], "relaxed_in": "r²SCAN+rVV10", "starting_structure": "a calculated one from the Open Quantum Materials Database"}, "values": {"stable_charges": null, "transition_levels": null}, "ground_state": {"method": "r²SCAN+rVV10", "program": "our DFT code", "energy_above_hull_meV_per_atom": 0, "magnetic_order": "none"}, "notes_on_the_results": {"notes": ["Charges from +1 to −1 were calculated, in a supercell of 80 atoms whose images lie 11.7 Å apart. There, at one mean-value k-point, away from Γ, VASP relaxed six defect structures with PBEsol, and then, with r²SCAN+rVV10, the best at each charge that the defect held. A relaxation stops, often at its first step in the second functional, once it is predicted to gain under 4 meV more in the first or 8 meV in the second, and that gain is counted. One that runs out of steps may have up to 50 meV left. The size correction (after Kumagai and Oba) uses a static permittivity of 10.0 to 14.3 by axis. Of two sites it is on the one that is lowest at a charge of +1, by 0.00 eV in PBEsol. Its other charges were started only there, and on another site its levels may differ.", "VASP then ran HSE06 on two of the defect's structures and on the perfect cell, with the atoms held. Those are the states that were stable in r²SCAN or might become so, and the hybrid hasn't tested any other charge. The valence-band top is the perfect cell's highest level, moved by r²SCAN's step from its k-point to the true top, and the gap of 2.1 eV is HSE06's by our DFT code. These values leave out spin–orbit coupling, which hardly changes the ground state's gap.", "Its levels in HSE06 aren't settled, since not every run finished soundly.", "Counting from the valence-band top, the study from r²SCAN+rVV10's energies, in the same gap, has (+1/0) shallow, about 0.038 eV from the conduction-band bottom by a hydrogen-like model.", "These further numbers aren't settled. HSE06 has only a state at a charge of +1, and so no level."]}, "run_times": {"this_property": ["Our DFT code, r²SCAN single point (20 atoms, 24 k-points): 19 s on 4 vCPUs (AMD EPYC).", "Our DFT code, r²SCAN single point (20 atoms, 100 k-points): 16 s on 16 vCPUs (AMD EPYC).", "Our DFT code, r²SCAN single point with band energies, 3 runs (20 atoms, 24 k-points): from 8 s (bands at 15 k-points) to 13 s (bands at 70 k-points) on 16 vCPUs (AMD EPYC), summing to 33 s.", "Our DFT code, HSE06 single point with band energies (20 atoms, 24 k-points, bands at 3 k-points): 2.0 min on 32 vCPUs (Intel Xeon).", "Our DFT code, r²SCAN single point with band energies (20 atoms, 50 k-points, bands at 4 k-points): 13 s on 16 vCPUs (Intel Xeon).", "Our DFT code, r²SCAN DFPT Γ-point phonons, permittivity and Born charges with their ground state (20 atoms, 36 k-points, further k-points of its own for the field's response): 4.0 min on 16 vCPUs (Intel Xeon).", "pydefect, finite-size charge corrections, 6 runs: 1 to 3 s each on 4 vCPUs, summing to 13 s.", "Its runs, timed or not, include those on the perfect crystal, and the semilocal search for the defect's structures."]}}